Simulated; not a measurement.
{"formula": "Ca3Ni2In7", "space_group": "Cmmm", "property": "relaxed structure and formation energy", "method": {"name": "r²SCAN", "program": "dft", "known_error": "On alloys and other crystals with few anions or none in our tests, it missed measured formation enthalpies by 0.05 eV per atom and volumes by 1.5% on average. Its competing phases and elements may have used any of our builds. Put on one zero, their energies agreed within 0.13 meV per atom in nine of ten, but about one magnetic run in fifty ended in another state."}, "notes": ["The hull is built from a list of measured and predicted phases of these elements, in the same method. Most of those were relaxed by a learned potential and then loosely by DFT, which in a few left the potential's cell as it was.", "In our tests the cohesive energies of 22 transition metals missed by 0.4 eV per atom on average, and a compound carries its elements' errors in proportion.", "The states at the Fermi level are averaged over about 0.1 eV.", "A label such as Ca1 counts that element's sites, in the structure's order.", "The formation energy is relative to fcc Ca, ferromagnetic fcc Ni and tetragonal In.", "Our list of phases has no other structure of this formula, so none was compared."], "values": {"formation_energy_eV_per_atom": -0.405, "energy_above_hull_meV_per_atom": 77, "cohesive_energy_eV_per_atom": 3.1, "band_gap_eV": 0.0, "states_at_fermi_level_per_eV_per_atom": 0.43, "unenhanced_sommerfeld_coefficient_mJ_per_K2_per_mol_of_atoms": 1.02, "density_g_per_cm3": 5.98, "volume_Å3_per_atom": 24.1, "magnetic_order": "none", "dimensions_of_bonding": 3, "is_polar": false, "nearest_neighbours_Å": {"Ni–In": 2.51, "Ca–In": 3.28}, "neighbours": {"Ca1": "12 In (4 at 3.28, 4 at 3.29 and 4 at 3.30 Å) and 2 Ni at 3.32 Å", "Ca2": "10 In at 3.42 to 3.56 Å and 4 Ni at 3.63 Å", "Ni": "5 In (1 at 2.51, 2 at 2.52 and 2 at 2.53 Å) and 5 Ca (1 at 3.32 and 4 at 3.63 Å)", "In1": "4 Ca at 3.29 Å and 8 In (4 at 3.29 and 4 at 3.30 Å) [cuboctahedron]", "In2": "1 Ni at 2.51 Å, 2 In at 2.91 Å and 6 Ca (4 at 3.43 and 2 at 3.56 Å)", "In3 and In4": "2 Ni at 2.52 to 2.53 Å (133 to 134° apart), 6 In at 3.29 to 3.30 Å and 4 Ca at 3.28 to 3.44 Å"}, "lowest_mixture_of_other_formulas": [{"formula": "CaIn2", "space_group": "P6_3/mmc", "share_of_atoms": 0.75, "formation_energy_eV_per_atom": -0.594, "structure_is_from": "the Materials Project"}, {"formula": "NiIn", "space_group": "P6/mmm", "share_of_atoms": 0.167, "formation_energy_eV_per_atom": -0.222, "structure_is_from": "the Materials Project"}, {"formula": "Ni", "share_of_atoms": 0.083}], "energy_above_that_mixture_meV_per_atom": 77}, "structure": {"cell": {"a": 4.662, "b": 26.79, "c": 4.63}, "sites": [["Ca", "2a", 0, 0, 0], ["Ca", "4j", 0, 0.3187, 0.5], ["Ni", "4i", 0, 0.1241, 0], ["In", "2c", 0.5, 0, 0.5], ["In", "4i", 0, 0.2176, 0], ["In", "4i", 0, 0.4129, 0], ["In", "4j", 0, 0.0869, 0.5]], "relaxed_in": "r²SCAN", "before_relaxation": {"source": "a calculated one from the Alexandria database", "space_group": "P2/m", "cell": {"a": 4.7, "b": 4.681, "c": 13.753, "beta": 99.14}, "sites": [["Ca", "1a", 0, 0, 0], ["Ca", "2n", 0.3161, 0.5, 0.6382], ["Ni", "2m", 0.118, 0, 0.2487], ["In", "1e", 0.5, 0.5, 0], ["In", "2m", 0.2187, 0, 0.4346], ["In", "2m", 0.4169, 0, 0.8265], ["In", "2n", 0.0856, 0.5, 0.1736]]}}, "notes_on_the_results": {"notes": ["DFT reaches this structure both by itself and after a learned potential has taken the relaxation's first steps. No distortion of lower symmetry was looked for, except any that an order of spins or orbitals brings, so the crystal may be unstable against one.", "The crystal's relaxation began in space group P2/m with 12 atoms in the primitive cell, and ended within 0.03 Å of the higher symmetry of space group Cmmm.", "No lower state came from starting with parallel or opposed spins."]}, "run_times": {"relaxation_and_ground_state": ["The learned potential PET-OMat, first guess at the structure, which DFT may not use (12 atoms): 10 s on 4 vCPUs (AMD EPYC).", "r²SCAN single point, 5 runs (12 atoms): from 18 s (120 k-points, light settings) to 25 s (40 k-points, spin-polarised) on 4 vCPUs, summing to 1.7 min.", "r²SCAN single point, 9 runs (spin-polarised, light settings): from 9 s (12 atoms, 120 k-points) to 31 s (24 atoms, 64 k-points) on 16 vCPUs, summing to 2.8 min.", "r²SCAN relaxation, 4 runs (12 atoms): from 9 s (48 k-points, 4 steps) to 19 s (140 k-points, 5 steps) on 16 vCPUs, summing to 64 s.", "r²SCAN single point with band energies (12 atoms, 168 k-points, bands at 258 k-points): 32 s on 16 vCPUs (AMD EPYC).", "Together these used 78 vCPU-minutes."]}}